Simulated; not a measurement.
{"formula": "La3RhSn", "space_group": "Pnma", "property": "orbital make-up of the electronic states", "method": {"name": "r²SCAN, with Löwdin's projections of the states", "program": "our DFT code", "known_error": "In our tests on 61 crystals, our DFT code and VASP agreed within 0.05 eV on a centre and 1 point on a share nine times in ten, but another choice of orbitals often changes a share by 10 to 60% of itself, and typically moves a centre by 0.1 eV, or by 0.3 for an early metal's d and 0.7 for a metal's p."}, "notes": ["Our DFT code projects the states on free atoms' orbitals, made orthogonal by Löwdin's method, and our own script averages over energy, so counts and shares are approximate.", "A shell's centre is the mean energy of the middle 80% of its filled states, over all its element's atoms, and its marks are the means around their 10% and 90% points. Its count includes its share of the bonds, so a formally empty shell has one too.", "Energies are from the Fermi level, and states are counted down to −12 eV, or −17 for La 5d, Sn 5s and Sn 5p. A shell may have gaps between its marks, so its centre is a mean and needn't be a level. Weight in a distant band can pull a mark far out, and the centre too.", "Densities of states are of both spins, and are converged to about 5%, except beside narrow peaks and in dips. Those at the Fermi level are averaged over about 0.1 eV, so beside a steep edge they take in its tail.", "The rest of the states lies in shells that aren't named, such as most elements' outer s, or in no orbital, as between the atoms. Most metals' empty p shells aren't projected on, so their neighbours' counts and shares take in part of that weight.", "The d shell of La is wide enough to take in part of the neighbours' states, so its weight in the filled states and at the Fermi level can be too high.", "The f shell of La is empty in the free atom, so its count is mixed in from other states, and its weight in the filled states and at the Fermi level depends much on the projection.", "These states are calculated without spin–orbit coupling, which would split Sn 5p."], "structure": {"cell": {"a": 8.469, "b": 4.737, "c": 15.312}, "sites": [["La", "4c", 0.0274, 0.25, 0.1068], ["La", "4c", 0.1439, 0.25, 0.5091], ["La", "4c", 0.3092, 0.25, 0.7868], ["Rh", "4c", 0.1699, 0.25, 0.9396], ["Sn", "4c", 0.4113, 0.25, 0.1752]], "relaxed_in": "r²SCAN", "starting_structure": "a calculated one from the Alexandria database"}, "values": {"filled_shells": {"La 5d": {"electrons_per_atom": 2.1, "centre_eV": -1.81, "lower_mark_eV": -4.1, "upper_mark_eV": -0.3}, "La 4f": {"electrons_per_atom": 0.2, "centre_eV": -1.72, "lower_mark_eV": -3.1, "upper_mark_eV": -0.2}, "Rh 4d": {"electrons_per_atom": 8.3, "centre_eV": -2.8, "lower_mark_eV": -3.3, "upper_mark_eV": -2.2}, "Sn 5s": {"electrons_per_atom": 1.4, "centre_eV": -6.91, "lower_mark_eV": -7.2, "upper_mark_eV": -6.1}, "Sn 5p": {"electrons_per_atom": 3.0, "centre_eV": -1.49, "lower_mark_eV": -2.7, "upper_mark_eV": -0.6}}, "states_at_the_fermi_level_per_eV_per_atom": 0.74, "mean_states_per_eV_per_atom_in_ranges_from_the_fermi_level": {"−1.5 to 0 eV": 0.79, "−0.3 to 0 eV": 0.79, "0 to 0.3 eV": 0.85, "0 to 1.5 eV": 1.08}, "shares_at_the_fermi_level_percent": {"La 5d": 67, "Sn 5p": 9, "La 4f": 6, "Rh 4d": 4, "the rest": 13}, "states_at_the_fermi_level_per_eV_per_atom_of_its_element": {"La 5d": 0.83, "La 4f": 0.077, "Rh 4d": 0.14, "Sn 5s": 0.018, "Sn 5p": 0.33}}, "ground_state": {"method": "r²SCAN", "program": "our DFT code", "energy_above_hull_meV_per_atom": 4, "magnetic_order": "none"}, "notes_on_the_results": {"notes": ["Within 1.5 eV of the Fermi level the density of states, per eV and atom and averaged over about 0.1 eV, is highest (1.51) at +1.40 eV. Within 1.5 eV of the Fermi level it is lowest (0.41) at −0.75 eV."]}, "run_times": {"this_property": ["Our DFT code, r²SCAN single point with density of states (20 atoms, 120 k-points, 560-point k-mesh for the density of states): 94 s on 16 vCPUs (AMD EPYC)."]}}